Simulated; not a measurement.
{"formula": "PbWO3(SeO3)", "space_group": "P-1", "property": "electric field gradients and quadrupole couplings", "method": {"name": "r²SCAN", "program": "dft", "known_error": "In our tests on 74 crystals, 83 quadrupole couplings of various elements lay typically 10% from the measured ones, and within 25% four times in five, though small ones can be far off."}, "notes": ["The gradients are for atoms at rest. Vzz is the tensor's principal value of largest size. A coupling is the size of eQVzz/h, for the isotope's tabulated quadrupole moment Q (Stone, IAEA, INDC(NDS)-0833, 2021). A site's number counts its element's sites in the structure's order.", "Spin–orbit coupling is left out, which can move the gradients at and beside Pb and W. In our tests it moved some heavy elements' by next to nothing, and Bi's in Bi₂Se₃ by over half.", "The remaining notes are on the crystal's structure and ground state.", "The gap in r²SCAN is typically 20 to 30% too narrow, by our tests.", "With spin–orbit coupling a gap in r²SCAN is usually too narrow, so it needn't be nearer the real one than the gap without."], "caution": "Some of these results are doubtful; see the notes after them.", "values": {"sites": {"Pb1": {"Vzz_1e21_V_per_m2": -4.44, "asymmetry": 0.94}, "Pb2": {"Vzz_1e21_V_per_m2": -6.96, "asymmetry": 0.15}, "W1": {"Vzz_1e21_V_per_m2": 11.8, "asymmetry": 0.44}, "W2": {"Vzz_1e21_V_per_m2": 12.9, "asymmetry": 0.2}, "Se1": {"Vzz_1e21_V_per_m2": -37.7, "asymmetry": 0.13}, "Se2": {"Vzz_1e21_V_per_m2": -37.7, "asymmetry": 0.16}, "O1": {"Vzz_1e21_V_per_m2": 14.3, "asymmetry": 0.33, "Vzz_axis": "towards a neighbouring Se", "isotope": "17O", "quadrupole_coupling_size_MHz": 8.83, "highest_NQR_line_MHz": 2.6}, "O2": {"Vzz_1e21_V_per_m2": 13.9, "asymmetry": 0.3, "Vzz_axis": "towards a neighbouring Se", "isotope": "17O", "quadrupole_coupling_size_MHz": 8.62, "highest_NQR_line_MHz": 2.54}, "O3": {"Vzz_1e21_V_per_m2": 13.9, "asymmetry": 0.27, "Vzz_axis": "towards a neighbouring Se", "isotope": "17O", "quadrupole_coupling_size_MHz": 8.61, "highest_NQR_line_MHz": 2.55}, "O4": {"Vzz_1e21_V_per_m2": 13.6, "asymmetry": 0.3, "Vzz_axis": "towards a neighbouring Se", "isotope": "17O", "quadrupole_coupling_size_MHz": 8.41, "highest_NQR_line_MHz": 2.48}, "O5": {"Vzz_1e21_V_per_m2": 5.55, "asymmetry": 0.67, "Vzz_axis": "along b", "isotope": "17O", "quadrupole_coupling_size_MHz": 3.43, "highest_NQR_line_MHz": 0.96}, "O6": {"Vzz_1e21_V_per_m2": 13.5, "asymmetry": 0.32, "Vzz_axis": "towards a neighbouring Se", "isotope": "17O", "quadrupole_coupling_size_MHz": 8.36, "highest_NQR_line_MHz": 2.46}, "O7": {"Vzz_1e21_V_per_m2": 2.89, "asymmetry": 0.21, "Vzz_axis": "at 78° to its shortest bond (to W)", "isotope": "17O", "quadrupole_coupling_size_MHz": 1.79, "highest_NQR_line_MHz": 0.532}, "O8": {"Vzz_1e21_V_per_m2": 13.3, "asymmetry": 0.19, "Vzz_axis": "towards a neighbouring Se", "isotope": "17O", "quadrupole_coupling_size_MHz": 8.24, "highest_NQR_line_MHz": 2.45}, "O9": {"Vzz_1e21_V_per_m2": 2.35, "asymmetry": 0.44, "Vzz_axis": "at 82° to its shortest bond (to W)", "isotope": "17O", "quadrupole_coupling_size_MHz": 1.45, "highest_NQR_line_MHz": 0.421}, "O10": {"Vzz_1e21_V_per_m2": 5.31, "asymmetry": 0.3, "Vzz_axis": "along b", "isotope": "17O", "quadrupole_coupling_size_MHz": 3.29, "highest_NQR_line_MHz": 0.97}, "O11": {"Vzz_1e21_V_per_m2": 2.39, "asymmetry": 0.83, "Vzz_axis": "at 76° to its shortest bond (to W)", "isotope": "17O", "quadrupole_coupling_size_MHz": 1.48, "highest_NQR_line_MHz": 0.403}, "O12": {"Vzz_1e21_V_per_m2": 3.02, "asymmetry": 0.74, "Vzz_axis": "at 74° to its shortest bond (to W)", "isotope": "17O", "quadrupole_coupling_size_MHz": 1.87, "highest_NQR_line_MHz": 0.516}}}, "structure": {"cell": {"a": 6.908, "b": 7.243, "c": 10.977, "alpha": 80.39, "beta": 79.71, "gamma": 90.06}, "sites": [["Pb", "2i", 0.1748, 0.2087, 0.1505], ["Pb", "2i", 0.2547, 0.3608, 0.4852], ["W", "2i", 0.3303, 0.0475, 0.7979], ["W", "2i", 0.3319, 0.5451, 0.8006], ["Se", "2i", 0.1143, 0.6915, 0.2189], ["Se", "2i", 0.2092, 0.8579, 0.534], ["O", "2i", 0.0174, 0.1103, 0.8047], ["O", "2i", 0.0242, 0.4784, 0.8207], ["O", "2i", 0.0302, 0.1752, 0.3938], ["O", "2i", 0.0685, 0.6314, 0.3788], ["O", "2i", 0.2344, 0.7886, 0.8221], ["O", "2i", 0.2934, 0.0305, 0.6056], ["O", "2i", 0.2994, 0.059, 0.9567], ["O", "2i", 0.3121, 0.6571, 0.6006], ["O", "2i", 0.3223, 0.4532, 0.9573], ["O", "2i", 0.3565, 0.3139, 0.732], ["O", "2i", 0.4134, 0.3891, 0.2455], ["O", "2i", 0.4182, 0.9964, 0.2383]], "relaxed_in": "r²SCAN", "starting_structure": "a calculated one from the Materials Cloud three-dimensional crystals database, as copied in the data set Massive Atomic Diversity"}, "ground_state": {"method": "r²SCAN", "program": "dft", "energy_above_hull_meV_per_atom": 0, "magnetic_order": "none"}, "notes_on_the_results": {"notes": ["By Löwdin's projections, O1's p orbital along the axis of Vzz holds 1.41 electrons, and the two across it 1.79 each on average; O2's p orbital along the axis of Vzz holds 1.41 electrons, and the two across it 1.79 each on average; O3's p orbital along the axis of Vzz holds 1.39 electrons, and the two across it 1.78 each on average. These counts move charge from anions to cations, so they compare only between sites with like neighbours, and to about 0.03 electron. In our tests such counts followed large changes of a gradient, but not always those of about 10%.", "We haven't compared a gradient at Pb1, Pb2, W1 and W2 with measurement, so the known error doesn't cover it.", "Where the asymmetry is near 1, Vzz's sign and axis say little.", "The remaining notes are on the crystal's structure and ground state.", "The ground state's band edges weren't searched for again with spin–orbit coupling, so its gap with that may be too wide."]}, "run_times": {"this_property": ["r²SCAN single point with electric field gradients (36 atoms, 80 k-points): 30 s on 16 vCPUs (AMD EPYC).", "r²SCAN single point (36 atoms, 80 k-points): 40 s on 16 vCPUs (AMD EPYC).", "Together these used 19 vCPU-minutes."]}}